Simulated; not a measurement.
{"material": "amorphous Ti₀.₇Sr₀.₃O₁.₂₄N₀.₃₁ on 4H-SiC", "family": "amorphous insulators on GaN and silicon carbide", "design": {"channel": "4H-SiC", "host": "Ti", "guest": "Sr", "share": 0.3, "nitrogen": 0.2}, "what": "one cell of amorphous Ti₀.₇Sr₀.₃O₁.₂₄N₀.₃₁", "formula": "Sr12Ti28N12O50", "method": "Quenched from the melt with the learned potential PET-MAD, which also gave the vibrations, and relaxed with its cell in r²SCAN (our DFT code). The gap with vibrations is from one snapshot, so its difference from the gap at rest is noisy. A gap is at Γ. It passes over one filled level for every 20 anions, and up to as many empty ones that are spread over fewer than ten atoms. The optical permittivity is from r²SCAN in VASP.", "check_against_measurements": {"summary": "Barriers for holes were compared with 18 photoemission values from three groups, mostly of simple oxides on GaN. A change of insulator within one group's values was 0.63 eV off, against 1.03 eV for predicting no change, but among the metal oxides alone it was hardly better than predicting no change. Barriers for electrons failed the same check (1.6 eV off, no better than no change), and oxynitrides, the interface's own dipole and the other properties are unchecked.", "properties": {"barrier for holes": {"bar": "missed, with an error in a change of 0.63 eV, where 0.5 was allowed and predicting no change gives 1.03", "least_change_taken_as_resolved": "0.65 eV"}}, "failed": {"barrier for electrons": "an error in a change of 1.63 eV, against a bar of 0.50 and 1.60 for predicting no change"}}, "known_limit": "Against 12 measured cases on GaN and SiC, ten of this method's conduction edges were within about 0.8 eV, as often high as low. MgO's was about 3 eV too low, and that of an oxide of Al and Ti 1.5 eV too high. So a change in the barrier for electrons between insulators was no better than predicting none.", "caveats": ["By our own rule, a cell is partly crystallised if its cations' strongest Bragg peak is over half a perfect crystal's. Glassy ones have 0.15 to 0.4 of it, and some lie between.", "The hybrid's gaps of these glasses can miss those of real films by about 2 eV either way. Silica's is 9.9 eV against a measured 8.9 (Afanas'ev and Stesmans, 2000), and MgO's barriers on GaN are 2.3 eV for holes and 0.1 for electrons, against a measured 1.2 and 2.8 (Supardan and colleagues, 2019)."], "quench_ps": 14.4, "partly_crystallised": false, "gap_ev": {"r2scan": 2.871, "hse06": 3.877, "dielectric_dependent_pbe0": 4.405, "dielectric_dependent_pbe0_with_vibrations": 4.381}, "cations": {"Sr": {"anions_around": 6.917, "median_bond_angstrom": 2.615}, "Ti": {"anions_around": 5.036, "median_bond_angstrom": 1.919}}, "largest_force_left_ev_angstrom": 0.046, "structure_from_learned_potential": {"lattice_angstrom": [[11.339, 0.0, 0.0], [0.0, 11.339, 0.0], [0.0, 0.0, 11.339]], "sites_fractional": [["Ti", 0.9665, 0.6796, 0.2735], ["O", 0.0255, 0.8042, 0.1642], ["Ti", 0.3611, 0.0281, 0.1341], ["N", 0.8856, 0.5348, 0.253], ["Ti", 0.7173, 0.3057, 0.8705], ["O", 0.6849, 0.8249, 0.8158], ["N", 0.1074, 0.5844, 0.244], ["O", 0.5768, 0.1257, 0.4458], ["O", 0.3029, 0.769, 0.5064], ["Ti", 0.0469, 0.898, 0.7053], ["Sr", 0.6952, 0.5061, 0.1112], ["Sr", 0.1171, 0.1543, 0.1636], ["O", 0.6094, 0.4346, 0.8382], ["O", 0.4976, 0.3826, 0.0854], ["Sr", 0.4155, 0.534, 0.9167], ["O", 0.3748, 0.6873, 0.742], ["O", 0.812, 0.2644, 0.4781], ["Sr", 0.3417, 0.587, 0.3723], ["Ti", 0.1251, 0.3739, 0.9474], ["O", 0.7846, 0.7972, 0.4982], ["O", 0.0448, 0.169, 0.4654], ["O", 0.3876, 0.3908, 0.7283], ["Ti", 0.2562, 0.6915, 0.6326], ["Ti", 0.153, 0.1042, 0.5817], ["Ti", 0.6042, 0.6259, 0.5191], ["O", 0.298, 0.0586, 0.5581], ["Ti", 0.8844, 0.929, 0.1771], ["Ti", 0.226, 0.4106, 0.6813], ["O", 0.6175, 0.0489, 0.6589], ["N", 0.6157, 0.1843, 0.18], ["O", 0.9922, 0.0012, 0.0782], ["O", 0.7892, 0.1915, 0.7901], ["N", 0.8892, 0.9073, 0.6708], ["O", 0.1168, 0.7476, 0.6953], ["Ti", 0.1035, 0.8738, 0.024], ["Sr", 0.9481, 0.3251, 0.6531], ["O", 0.8107, 0.0852, 0.2248], ["Sr", 0.645, 0.0221, 0.8674], ["Ti", 0.9088, 0.1567, 0.3865], ["Ti", 0.7363, 0.5566, 0.8006], ["Ti", 0.2162, 0.6586, 0.1381], ["O", 0.5278, 0.7232, 0.9254], ["Ti", 0.0259, 0.4526, 0.1838], ["N", 0.7513, 0.9182, 0.0628], ["O", 0.1575, 0.3553, 0.1565], ["Ti", 0.6593, 0.771, 0.285], ["Ti", 0.9059, 0.9118, 0.4872], ["Sr", 0.0069, 0.6351, 0.8615], ["Ti", 0.7596, 0.8013, 0.6691], ["O", 0.1685, 0.7246, 0.994], ["N", 0.7377, 0.5586, 0.456], ["O", 0.183, 0.2641, 0.6289], ["O", 0.5433, 0.7032, 0.3879], ["O", 0.3258, 0.0102, 0.2836], ["N", 0.6046, 0.9188, 0.2873], ["O", 0.2362, 0.5387, 0.5771], ["O", 0.9661, 0.981, 0.3375], ["O", 0.0324, 0.8787, 0.8786], ["N", 0.9292, 0.2913, 0.2721], ["N", 0.7689, 0.6337, 0.942], ["O", 0.0996, 0.0573, 0.7304], ["O", 0.7094, 0.3713, 0.2757], ["Ti", 0.3262, 0.3743, 0.1439], ["Sr", 0.1751, 0.8783, 0.3614], ["O", 0.7738, 0.3036, 0.0268], ["Ti", 0.8435, 0.4163, 0.37], ["O", 0.0203, 0.487, 0.026], ["O", 0.9452, 0.476, 0.5002], ["Ti", 0.6777, 0.7602, 0.9866], ["Ti", 0.6453, 0.0125, 0.1647], ["O", 0.3518, 0.3864, 0.2971], ["O", 0.226, 0.9721, 0.0541], ["O", 0.8143, 0.0466, 0.4908], ["O", 0.3276, 0.546, 0.1175], ["O", 0.5877, 0.7839, 0.6137], ["O", 0.5974, 0.2911, 0.6232], ["O", 0.0649, 0.2304, 0.9616], ["O", 0.8288, 0.4243, 0.8051], ["O", 0.5696, 0.2155, 0.9005], ["O", 0.4554, 0.9303, 0.7853], ["Sr", 0.5296, 0.3106, 0.3669], ["Ti", 0.5329, 0.4276, 0.6678], ["O", 0.4999, 0.4939, 0.5154], ["N", 0.3538, 0.1927, 0.115], ["O", 0.8265, 0.7885, 0.2604], ["N", 0.8343, 0.6519, 0.686], ["Ti", 0.5076, 0.788, 0.77], ["O", 0.6307, 0.7041, 0.1405], ["Ti", 0.7688, 0.2455, 0.1808], ["Sr", 0.421, 0.1481, 0.7196], ["Ti", 0.8738, 0.6217, 0.5221], ["Sr", 0.9466, 0.0828, 0.8881], ["N", 0.1146, 0.4422, 0.7893], ["O", 0.5122, 0.0178, 0.0587], ["O", 0.282, 0.3737, 0.9618], ["O", 0.6046, 0.5791, 0.6887], ["Sr", 0.4737, 0.9299, 0.4691], ["O", 0.0734, 0.9414, 0.5414], ["O", 0.2876, 0.7553, 0.2322], ["Ti", 0.6803, 0.1446, 0.5553], ["Ti", 0.5088, 0.2229, 0.0583], ["O", 0.9859, 0.724, 0.4299]]}, "structure_after_r2scan": {"lattice_angstrom": [[11.305, -0.32, 0.092], [-0.32, 11.523, -0.087], [0.092, -0.087, 11.2]], "sites_fractional": [["Ti", 0.9617, 0.6758, 0.2693], ["O", 0.0134, 0.8048, 0.1587], ["Ti", 0.3644, 0.0312, 0.1537], ["N", 0.8876, 0.5275, 0.2513], ["Ti", 0.7194, 0.3079, 0.8762], ["O", 0.6813, 0.8295, 0.8213], ["N", 0.1079, 0.5946, 0.2328], ["O", 0.5983, 0.1215, 0.4337], ["O", 0.304, 0.7745, 0.5044], ["Ti", 0.058, 0.9029, 0.702], ["Sr", 0.693, 0.5097, 0.1314], ["Sr", 0.1128, 0.1571, 0.1633], ["O", 0.6098, 0.4206, 0.8259], ["O", 0.5011, 0.3831, 0.0889], ["Sr", 0.4219, 0.5241, 0.9054], ["O", 0.3694, 0.6807, 0.7363], ["O", 0.8278, 0.2659, 0.4847], ["Sr", 0.3471, 0.5917, 0.3678], ["Ti", 0.1332, 0.3689, 0.9496], ["O", 0.7928, 0.8025, 0.5062], ["O", 0.0619, 0.1552, 0.4237], ["O", 0.3833, 0.3809, 0.7127], ["Ti", 0.2521, 0.6915, 0.6273], ["Ti", 0.1542, 0.1143, 0.5675], ["Ti", 0.608, 0.6253, 0.5211], ["O", 0.3043, 0.0887, 0.5572], ["Ti", 0.8814, 0.9207, 0.1792], ["Ti", 0.2256, 0.4134, 0.6667], ["O", 0.6037, 0.0615, 0.6587], ["N", 0.6125, 0.1824, 0.1829], ["O", 0.9878, 0.9971, 0.0757], ["O", 0.7914, 0.1954, 0.7968], ["N", 0.8976, 0.9105, 0.6823], ["O", 0.1155, 0.75, 0.6891], ["Ti", 0.1029, 0.8753, 0.0281], ["Sr", 0.9472, 0.3289, 0.6663], ["O", 0.8112, 0.0918, 0.2257], ["Sr", 0.6347, 0.0219, 0.8689], ["Ti", 0.9102, 0.1577, 0.3801], ["Ti", 0.7329, 0.5536, 0.8013], ["Ti", 0.2286, 0.66, 0.1285], ["O", 0.5142, 0.7241, 0.9245], ["Ti", 0.0273, 0.4556, 0.1798], ["N", 0.7415, 0.914, 0.0681], ["O", 0.1569, 0.3575, 0.1464], ["Ti", 0.6511, 0.7711, 0.2766], ["Ti", 0.9058, 0.9229, 0.4953], ["Sr", 0.0134, 0.6274, 0.8604], ["Ti", 0.765, 0.8001, 0.6774], ["O", 0.1673, 0.731, 0.9951], ["N", 0.7424, 0.5621, 0.4594], ["O", 0.1558, 0.2761, 0.6101], ["O", 0.5486, 0.6949, 0.3874], ["O", 0.3453, 0.0074, 0.3068], ["N", 0.6056, 0.9174, 0.2935], ["O", 0.2339, 0.5418, 0.5651], ["O", 0.9488, 0.9685, 0.3333], ["O", 0.0509, 0.8875, 0.8755], ["N", 0.9276, 0.298, 0.2738], ["N", 0.7514, 0.6311, 0.9456], ["O", 0.1089, 0.0649, 0.7218], ["O", 0.7052, 0.3643, 0.2939], ["Ti", 0.3283, 0.3763, 0.1418], ["Sr", 0.1765, 0.8713, 0.3539], ["O", 0.7677, 0.3157, 0.0354], ["Ti", 0.8459, 0.4116, 0.3786], ["O", 0.0235, 0.4806, 0.0201], ["O", 0.9435, 0.4798, 0.5109], ["Ti", 0.6641, 0.7576, 0.9881], ["Ti", 0.6457, 0.012, 0.1709], ["O", 0.3492, 0.394, 0.2964], ["O", 0.221, 0.9723, 0.0879], ["O", 0.8258, 0.0568, 0.5064], ["O", 0.3301, 0.5439, 0.1053], ["O", 0.5925, 0.7796, 0.6162], ["O", 0.5965, 0.2915, 0.6048], ["O", 0.0621, 0.2289, 0.9526], ["O", 0.8311, 0.4313, 0.8133], ["O", 0.5675, 0.2119, 0.9049], ["O", 0.45, 0.9228, 0.7808], ["Sr", 0.509, 0.291, 0.3703], ["Ti", 0.5331, 0.4222, 0.657], ["O", 0.5015, 0.4908, 0.5096], ["N", 0.3541, 0.1935, 0.1298], ["O", 0.8173, 0.771, 0.2524], ["N", 0.8347, 0.6557, 0.6923], ["Ti", 0.5024, 0.7846, 0.7683], ["O", 0.6076, 0.6965, 0.1372], ["Ti", 0.7655, 0.249, 0.1873], ["Sr", 0.4157, 0.1496, 0.7353], ["Ti", 0.8806, 0.6228, 0.5269], ["Sr", 0.9443, 0.0722, 0.8817], ["N", 0.1302, 0.4469, 0.7906], ["O", 0.5066, 0.0139, 0.0676], ["O", 0.291, 0.3575, 0.957], ["O", 0.598, 0.5759, 0.6931], ["Sr", 0.4779, 0.9375, 0.4816], ["O", 0.0773, 0.9466, 0.5339], ["O", 0.3003, 0.7563, 0.2273], ["Ti", 0.6843, 0.1515, 0.5553], ["Ti", 0.5096, 0.2258, 0.0646], ["O", 0.9882, 0.7188, 0.4251]]}, "run_times": ["r²SCAN and HSE06 on the channel's crystal in our DFT code (8 atoms): 8 s on 16 vCPUs (Intel Xeon).", "melt, quench and vibrations of the glass with PET-MAD, 6 runs (102 atoms): 1,636 to 1,842 s each on 4 vCPUs (AMD EPYC).", "r²SCAN relaxation of the glass in our DFT code, 6 runs (102 atoms): 152 to 692 s each on 16 vCPUs (AMD EPYC, Intel Xeon).", "levels of the glass in our DFT code, once with HSE06 and twice with dielectric-dependent PBE0, 6 runs (102 atoms): 375 to 669 s each on 16 vCPUs (Intel Xeon).", "melt and quench of the insulator on the channel with PET-MAD, 10 runs (281 atoms): 1,233 to 2,043 s each on 16 vCPUs (AMD EPYC).", "r²SCAN relaxation of the stack in our DFT code, 10 runs (377 atoms): 285 to 644 s each on 16 vCPUs (AMD EPYC, Intel Xeon)."]}